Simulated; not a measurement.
{"material": "R3m MoS₂(0001) on R-3c InF₃(01-12)", "family": "junctions of semiconductors and insulators", "design": {"substrate": "InF3", "film": "MoS2 R3m", "fit": 1}, "method": "One abrupt interface between two stoichiometric slabs in vacuum, at 0 K, with the film strained to the substrate. Indices are on the axes of each space group's standard setting. Each crystal was relaxed beforehand in r²SCAN+rVV10 in VASP. The learned potential PET-MAD ranked its faces and endings, and with D3 chose the arrangement, and but for magnetic metals and some other magnets set the film's thinning and inner displacements and each slab's far face, which DFT holds as they are. r²SCAN+rVV10 in our DFT code (PAW, 480 eV, dipole correction) relaxed up to 6 Å on each side of the interface, and the same atoms of each slab alone, for up to three pairs of endings. The values are those of the pair with the highest work of separation less the cost of its two cuts, which is the potential's less what the bare slabs gain in DFT. Band edges are those of the unstrained bulk crystals in HSE06, plus any spin–orbit shift from r²SCAN in VASP, lined up by the atoms' potentials in each slab's middle, and followed to the interface along any field there.", "check_against_measurements": {"summary": "The valence offsets were compared with published measurements on 103 pairs, whatever face was measured, and the conduction offsets on 40, many of them derived from measured gaps. They were 0.91 and 0.93 eV off (root mean square). Half of the valence offsets were within 0.38 eV, but 19 missed by over 1 eV, and the worst by 3.9 eV. Sorted afterwards, those with a face that is said to be made neutral by a partly filled plane, or with a warning of a field, did no better than predicting no change, and those with a gap of over 6 eV were about 1.2 eV off. The work and the dipole are unchecked. About a fifth of the library was added after this comparison: most of its magnets, ordered alloys and semimetals, every crystal of over 24 atoms, and those with Pr, Nd or a noble gas.", "properties": {"valence offset": {"bar": "missed, with a mean error in a change of 0.92 eV, against a bar of 0.35 and 1.76 for predicting no change", "least_change_taken_as_resolved": "0.95 eV"}, "conduction offset": {"bar": "missed, with a mean error in a change of 0.70 eV, against a bar of 0.35 and 1.42 for predicting no change", "least_change_taken_as_resolved": "0.95 eV"}}}, "known_limit": "Our DFT code often warns that a k-mesh, which is shifted off Γ, lacks the crystal's symmetry. For 107 bulk crystals with that warning, the HSE06 gaps were within 0.1 eV of VASP's. Its effect on the slabs is untested.", "warnings": ["Nothing tests how far the two crystals would react in time, or whether this interface could be grown. Other faces, endings or oxygen contents can give very different values."], "caution": "Some of these results are doubtful; see the notes after them.", "substrate": {"formula": "InF3", "space_group": "R-3c", "lattice_lengths_A": [5.083, 5.083, 14.821], "face": "(01-12)", "cells_in_the_ending": 1, "outer_planes_before_relaxing": "F, F₂ at 1.3 Å, In₂ at 1.9 Å, F₂ at 2.5 Å (the cut goes through a plane of F₂, and leaves it partly filled, with F)", "on_the_relaxed_bare_face": "each element's outermost atom lies at a depth of 0.0 Å for F and 1.3 Å for In", "hse06_gap_eV": 6.44, "r2scan_rvv10_gap_without_spin_orbit_coupling_eV": 5.04, "spin_orbit_coupling_included": true, "bare_ionisation_energy_eV": 10.73, "bare_electron_affinity_eV": 4.29}, "film": {"formula": "MoS2", "space_group": "R3m", "lattice_lengths_A": [3.178, 3.178, 18.608], "face": "(0001)", "cells_in_the_ending": 1, "outer_planes_before_relaxing": "S, Mo at 1.6 Å", "on_the_relaxed_bare_face": "each element's outermost atom lies at a depth of 0.0 Å for S and 1.6 Å for Mo", "note": "The lattice lengths are the unstrained crystal's, and the bare levels the strained film's.", "hse06_gap_eV": 1.41, "r2scan_rvv10_gap_without_spin_orbit_coupling_eV": 1.02, "spin_orbit_coupling_included": true, "bare_ionisation_energy_eV": 5.72, "bare_electron_affinity_eV": 4.31}, "fit": "10 cells of MoS₂(0001) on 3 of InF₃(01-12), with [10-10] along [01-1-1], in 87.6 Å² and 240 atoms; the film is strained by +4.4% and −4.0% in the plane and +0.5% along its normal", "values": {"valence_offset_eV": 4.76, "conduction_offset_eV": -0.27, "work_of_separation_J_per_m2": 0.3, "shortest_distance_across_A": 2.89, "interface_dipole_eV": -0.25, "alignment": "straddling (type I), with the lower conduction edge in MoS₂ and the higher valence edge in MoS₂"}, "standard_errors": {}, "definitions": {"valence_offset_eV": "The film's valence edge less the substrate's.", "conduction_offset_eV": "The film's conduction edge less the substrate's.", "work_of_separation_J_per_m2": "The energy to part the interface into two relaxed slabs, with the film still strained.", "shortest_distance_across_A": "The shortest distance between an atom of the substrate and one of the film.", "interface_dipole_eV": "How far joining raises the film's levels against the substrate's, from where a common vacuum level puts them."}, "search": ["the learned potential PET-MAD, with D3's dispersion, relaxed 32 placings, and has a work of separation of 0.34 J/m² for this one", "InF₃ ends, before relaxing and in one cell of its face, in F, F₂ at 1.3 Å, In₂ at 1.9 Å, F₂ at 2.5 Å (the cut goes through a plane of F₂, and leaves it partly filled, with F)", "MoS₂ ends, before relaxing and in one cell of its face, in S, Mo at 1.6 Å"], "other_endings": [], "bonding": "shortest distance across 2.89 Å (S–F, the film's atom first); contacts within 1.17 times their covalent radii and 0.7 Å of both atoms' shortest: none", "structure": {"cell_A": [[0.0, 5.746, 0.0], [-15.248, 0.0, 0.0], [0.0, 0.0, 56.0]], "symbols": "F F F In In F F F F F F In In F F F F F F In In F F F F F F In In F F F F F F In In F F F F F F In In F F F F F F In In F F F F F F In In F F F F F F In In F F F F F F In In F F F F F F In In F F F F F F In In F F F F F F In In F F F F F F In In F F F F F F In In F F F S Mo S S Mo S S Mo S S Mo S S Mo S S Mo S S Mo S S Mo S S Mo S S Mo S S Mo S S Mo S S Mo S S Mo S S Mo S S Mo S S Mo S S Mo S S Mo S S Mo S S Mo S S Mo S S Mo S S Mo S S Mo S S Mo S S Mo S S Mo S S Mo S S Mo S S Mo S S Mo S S Mo S S Mo S S Mo S S Mo S S Mo S S Mo S S Mo S S Mo S", "substrate_atoms": 120, "positions_from_the_learned_potential_A": [[-8.52, 5.46, 6.83], [-5.9, 0.68, 8.09], [-6.62, 3.51, 8.0], [-7.62, 5.3, 8.56], [-10.2, 2.41, 8.8], [-9.24, 4.13, 9.28], [-8.46, 1.41, 9.21], [-5.97, 2.15, 10.65], [-6.92, 5.04, 10.52], [-8.51, 2.97, 11.89], [-9.29, 0.09, 11.88], [-10.17, 1.88, 12.49], [-7.62, 4.75, 12.49], [-6.76, 0.8, 13.09], [-5.95, 3.67, 13.09], [-8.43, 4.44, 14.38], [-9.36, 1.56, 14.38], [-5.95, 5.2, 15.67], [-6.76, 2.33, 15.67], [-7.62, 4.12, 16.27], [-10.17, 1.25, 16.27], [-9.3, 3.04, 16.87], [-8.49, 0.17, 16.87], [-5.89, 0.94, 18.16], [-6.82, 3.81, 18.16], [-8.49, 1.71, 19.46], [-9.3, 4.58, 19.46], [-10.17, 0.62, 20.04], [-7.63, 3.5, 20.03], [-6.71, 5.26, 20.69], [-5.9, 2.47, 20.52], [-8.38, 3.35, 22.0], [-9.39, 0.26, 21.97], [-6.2, 4.43, 24.05], [-6.63, 1.45, 22.73], [-7.62, 2.92, 23.85], [-10.31, 0.08, 23.81], [-9.15, 1.69, 24.46], [-8.8, 4.56, 24.6], [-6.47, 1.66, 25.16], [-3.43, 5.46, 6.83], [-0.82, 0.68, 8.09], [-1.53, 3.51, 8.0], [-2.54, 5.3, 8.56], [-5.11, 2.41, 8.8], [-4.16, 4.13, 9.28], [-3.38, 1.41, 9.21], [-0.89, 2.15, 10.65], [-1.83, 5.04, 10.52], [-3.43, 2.97, 11.89], [-4.21, 0.09, 11.88], [-5.08, 1.88, 12.49], [-2.54, 4.75, 12.49], [-1.67, 0.8, 13.09], [-0.87, 3.67, 13.09], [-3.35, 4.44, 14.38], [-4.28, 1.56, 14.38], [-0.87, 5.2, 15.67], [-1.67, 2.33, 15.67], [-2.54, 4.12, 16.27], [-5.08, 1.25, 16.27], [-4.21, 3.04, 16.87], [-3.41, 0.17, 16.87], [-0.81, 0.94, 18.16], [-1.74, 3.81, 18.16], [-3.41, 1.71, 19.46], [-4.21, 4.58, 19.46], [-5.08, 0.63, 20.03], [-2.55, 3.49, 20.03], [-1.74, 5.34, 20.58], [-0.91, 2.37, 20.66], [-3.4, 3.15, 21.95], [-4.28, 0.35, 21.98], [-0.94, 4.06, 22.66], [-1.5, 1.31, 23.81], [-2.47, 3.21, 23.78], [-5.17, 0.49, 23.84], [-3.95, 2.02, 24.62], [-3.64, 4.89, 24.38], [-1.19, 4.28, 25.12], [-13.6, 5.46, 6.83], [-10.98, 0.68, 8.09], [-11.7, 3.51, 8.0], [-12.71, 5.3, 8.56], [-0.03, 2.41, 8.8], [-14.32, 4.13, 9.28], [-13.54, 1.41, 9.21], [-11.05, 2.15, 10.65], [-12.0, 5.04, 10.52], [-13.6, 2.97, 11.89], [-14.38, 0.09, 11.88], [-15.25, 1.88, 12.49], [-12.71, 4.75, 12.49], [-11.84, 0.8, 13.09], [-11.03, 3.67, 13.09], [-13.51, 4.44, 14.38], [-14.44, 1.56, 14.38], [-11.03, 5.2, 15.67], [-11.84, 2.33, 15.67], [-12.71, 4.12, 16.27], [-15.25, 1.25, 16.27], [-14.38, 3.04, 16.87], [-13.57, 0.17, 16.87], [-10.97, 0.94, 18.16], [-11.9, 3.81, 18.16], [-13.57, 1.71, 19.46], [-14.38, 4.58, 19.46], [-0.01, 0.61, 20.03], [-12.7, 3.48, 20.02], [-11.81, 5.24, 20.64], [-10.98, 2.45, 20.61], [-13.42, 3.21, 21.99], [-14.54, 0.44, 22.01], [-11.21, 3.95, 23.8], [-11.83, 1.02, 22.7], [-12.73, 2.52, 23.81], [-0.04, 5.52, 23.82], [-14.22, 1.35, 24.68], [-13.77, 4.22, 24.53], [-11.6, 1.2, 25.11], [-5.44, 2.79, 49.17], [-5.44, 0.89, 47.61], [-5.44, 2.79, 46.06], [-3.91, 3.83, 43.03], [-3.91, 1.93, 41.47], [-3.91, 3.83, 39.92], [-3.91, 1.92, 36.79], [-5.43, 2.89, 35.24], [-3.91, 1.91, 33.68], [-5.43, 2.97, 30.65], [-5.43, 1.08, 29.09], [-5.42, 2.98, 27.55], [-8.49, 2.79, 49.17], [-8.49, 0.89, 47.61], [-8.49, 2.79, 46.06], [-6.96, 3.83, 43.03], [-6.96, 1.93, 41.47], [-6.96, 3.83, 39.92], [-6.96, 1.92, 36.79], [-8.48, 2.89, 35.24], [-6.96, 1.91, 33.68], [-8.49, 2.96, 30.64], [-8.48, 1.07, 29.08], [-8.47, 2.96, 27.54], [-6.96, 5.66, 49.17], [-6.96, 3.77, 47.61], [-6.96, 5.66, 46.06], [-5.43, 0.96, 43.03], [-5.43, 4.81, 41.47], [-5.43, 0.95, 39.92], [-5.43, 4.79, 36.79], [-6.96, 0.02, 35.24], [-5.43, 4.78, 33.68], [-6.96, 0.1, 30.64], [-6.95, 3.94, 29.1], [-6.95, 0.08, 27.55], [-11.54, 2.79, 49.17], [-11.54, 0.89, 47.61], [-11.54, 2.79, 46.06], [-10.01, 3.83, 43.03], [-10.01, 1.93, 41.47], [-10.01, 3.83, 39.92], [-10.01, 1.92, 36.79], [-11.53, 2.89, 35.24], [-10.01, 1.91, 33.68], [-11.53, 2.97, 30.64], [-11.53, 1.08, 29.09], [-11.54, 2.98, 27.54], [-10.01, 5.66, 49.17], [-10.01, 3.77, 47.61], [-10.01, 5.66, 46.06], [-8.48, 0.96, 43.03], [-8.48, 4.81, 41.47], [-8.48, 0.95, 39.92], [-8.48, 4.79, 36.79], [-10.01, 0.02, 35.24], [-8.48, 4.78, 33.68], [-10.01, 0.09, 30.63], [-10.01, 3.95, 29.08], [-10.01, 0.1, 27.53], [-14.59, 2.79, 49.17], [-14.59, 0.89, 47.61], [-14.59, 2.79, 46.06], [-13.06, 3.83, 43.03], [-13.06, 1.93, 41.47], [-13.06, 3.83, 39.92], [-13.06, 1.92, 36.79], [-14.58, 2.89, 35.24], [-13.06, 1.91, 33.68], [-14.58, 2.98, 30.66], [-14.58, 1.09, 29.11], [-14.58, 2.98, 27.55], [-13.06, 5.66, 49.17], [-13.06, 3.77, 47.61], [-13.06, 5.66, 46.06], [-11.53, 0.96, 43.03], [-11.53, 4.81, 41.47], [-11.53, 0.95, 39.92], [-11.53, 4.79, 36.79], [-13.06, 0.02, 35.24], [-11.53, 4.78, 33.68], [-13.05, 0.1, 30.66], [-13.06, 3.96, 29.1], [-13.06, 0.1, 27.55], [-2.39, 2.79, 49.17], [-2.39, 0.89, 47.61], [-2.39, 2.79, 46.06], [-0.86, 3.83, 43.03], [-0.86, 1.93, 41.47], [-0.86, 3.83, 39.92], [-0.86, 1.92, 36.79], [-2.39, 2.89, 35.24], [-0.86, 1.91, 33.68], [-2.39, 2.98, 30.66], [-2.38, 1.09, 29.11], [-2.38, 2.97, 27.56], [-0.86, 5.66, 49.17], [-0.86, 3.77, 47.61], [-0.86, 5.66, 46.06], [-14.58, 0.96, 43.03], [-14.58, 4.81, 41.47], [-14.58, 0.95, 39.92], [-14.58, 4.79, 36.79], [-0.86, 0.02, 35.24], [-14.58, 4.78, 33.68], [-0.86, 0.1, 30.66], [-0.86, 3.96, 29.1], [-0.85, 0.12, 27.56], [-3.91, 5.66, 49.17], [-3.91, 3.77, 47.61], [-3.91, 5.66, 46.06], [-2.38, 0.96, 43.03], [-2.39, 4.81, 41.47], [-2.38, 0.95, 39.92], [-2.38, 4.79, 36.79], [-3.91, 0.02, 35.24], [-2.38, 4.78, 33.68], [-3.91, 0.1, 30.66], [-3.91, 3.96, 29.1], [-3.9, 0.1, 27.55]], "relaxed_positions_A": [[-8.52, 5.46, 6.83], [-5.9, 0.68, 8.09], [-6.62, 3.51, 8.0], [-7.62, 5.3, 8.56], [-10.2, 2.41, 8.8], [-9.24, 4.13, 9.28], [-8.46, 1.41, 9.21], [-5.97, 2.15, 10.65], [-6.92, 5.04, 10.52], [-8.51, 2.97, 11.89], [-9.29, 0.09, 11.88], [-10.17, 1.88, 12.49], [-7.62, 4.75, 12.49], [-6.76, 0.8, 13.09], [-5.95, 3.67, 13.09], [-8.43, 4.44, 14.38], [-9.36, 1.56, 14.38], [-5.95, 5.2, 15.67], [-6.76, 2.33, 15.67], [-7.62, 4.12, 16.27], [-10.17, 1.25, 16.27], [-9.3, 3.04, 16.87], [-8.49, 0.17, 16.87], [-5.89, 0.94, 18.16], [-6.82, 3.81, 18.16], [-8.49, 1.71, 19.46], [-9.3, 4.58, 19.46], [-10.16, 0.62, 20.06], [-7.63, 3.5, 20.04], [-6.73, 5.28, 20.65], [-5.87, 2.51, 20.48], [-8.39, 3.32, 21.98], [-9.38, 0.24, 21.96], [-6.19, 4.4, 23.88], [-6.61, 1.46, 22.7], [-7.62, 2.91, 23.86], [-10.31, 0.08, 23.82], [-9.15, 1.68, 24.41], [-8.78, 4.56, 24.54], [-6.47, 1.64, 25.13], [-3.43, 5.46, 6.83], [-0.82, 0.68, 8.09], [-1.53, 3.51, 8.0], [-2.54, 5.3, 8.56], [-5.11, 2.41, 8.8], [-4.16, 4.13, 9.28], [-3.38, 1.41, 9.21], [-0.89, 2.15, 10.65], [-1.83, 5.04, 10.52], [-3.43, 2.97, 11.89], [-4.21, 0.09, 11.88], [-5.08, 1.88, 12.49], [-2.54, 4.75, 12.49], [-1.67, 0.8, 13.09], [-0.87, 3.67, 13.09], [-3.35, 4.44, 14.38], [-4.28, 1.56, 14.38], [-0.87, 5.2, 15.67], [-1.67, 2.33, 15.67], [-2.54, 4.12, 16.27], [-5.08, 1.25, 16.27], [-4.21, 3.04, 16.87], [-3.41, 0.17, 16.87], [-0.81, 0.94, 18.16], [-1.74, 3.81, 18.16], [-3.41, 1.71, 19.46], [-4.21, 4.58, 19.46], [-5.08, 0.63, 20.05], [-2.56, 3.5, 20.05], [-1.75, 5.36, 20.53], [-0.89, 2.4, 20.61], [-3.37, 3.13, 21.95], [-4.3, 0.34, 21.97], [-0.98, 4.09, 22.65], [-1.5, 1.32, 23.76], [-2.47, 3.2, 23.82], [-5.18, 0.47, 23.85], [-3.95, 2.0, 24.56], [-3.66, 4.88, 24.36], [-1.2, 4.28, 25.12], [-13.6, 5.46, 6.83], [-10.98, 0.68, 8.09], [-11.7, 3.51, 8.0], [-12.71, 5.3, 8.56], [-0.03, 2.41, 8.8], [-14.32, 4.13, 9.28], [-13.54, 1.41, 9.21], [-11.05, 2.15, 10.65], [-12.0, 5.04, 10.52], [-13.6, 2.97, 11.89], [-14.38, 0.09, 11.88], [-15.25, 1.88, 12.49], [-12.71, 4.75, 12.49], [-11.84, 0.8, 13.09], [-11.03, 3.67, 13.09], [-13.51, 4.44, 14.38], [-14.44, 1.56, 14.38], [-11.03, 5.2, 15.67], [-11.84, 2.33, 15.67], [-12.71, 4.12, 16.27], [-15.25, 1.25, 16.27], [-14.38, 3.04, 16.87], [-13.57, 0.17, 16.87], [-10.97, 0.94, 18.16], [-11.9, 3.81, 18.16], [-13.57, 1.71, 19.46], [-14.38, 4.58, 19.46], [-0.0, 0.61, 20.05], [-12.71, 3.48, 20.04], [-11.83, 5.26, 20.59], [-10.97, 2.47, 20.56], [-13.43, 3.19, 21.98], [-14.54, 0.41, 22.01], [-11.21, 3.96, 23.71], [-11.8, 1.05, 22.67], [-12.71, 2.53, 23.82], [-0.06, 5.53, 23.84], [-14.23, 1.37, 24.63], [-13.77, 4.23, 24.47], [-11.59, 1.22, 25.09], [-5.43, 2.8, 49.18], [-5.43, 0.9, 47.63], [-5.43, 2.79, 46.07], [-3.9, 3.84, 43.04], [-3.91, 1.94, 41.48], [-3.9, 3.83, 39.93], [-3.9, 1.92, 36.81], [-5.43, 2.9, 35.25], [-3.9, 1.92, 33.7], [-5.43, 2.98, 30.63], [-5.43, 1.09, 29.07], [-5.42, 2.99, 27.53], [-8.48, 2.8, 49.18], [-8.48, 0.9, 47.63], [-8.48, 2.79, 46.07], [-6.95, 3.84, 43.04], [-6.95, 1.94, 41.48], [-6.95, 3.83, 39.93], [-6.95, 1.92, 36.81], [-8.48, 2.9, 35.25], [-6.95, 1.92, 33.7], [-8.49, 2.97, 30.61], [-8.48, 1.08, 29.05], [-8.47, 2.98, 27.5], [-6.96, 5.67, 49.18], [-6.96, 3.77, 47.63], [-6.96, 5.67, 46.07], [-5.43, 0.96, 43.04], [-5.43, 4.81, 41.48], [-5.43, 0.96, 39.93], [-5.43, 4.79, 36.81], [-6.95, 0.02, 35.25], [-5.43, 4.79, 33.7], [-6.96, 0.11, 30.62], [-6.95, 3.95, 29.07], [-6.95, 0.09, 27.52], [-11.53, 2.8, 49.18], [-11.53, 0.9, 47.63], [-11.53, 2.79, 46.07], [-10.0, 3.84, 43.04], [-10.0, 1.94, 41.48], [-10.0, 3.83, 39.93], [-10.0, 1.92, 36.81], [-11.53, 2.9, 35.25], [-10.0, 1.92, 33.7], [-11.52, 2.98, 30.61], [-11.53, 1.09, 29.05], [-11.54, 2.99, 27.51], [-10.01, 5.67, 49.18], [-10.01, 3.77, 47.63], [-10.01, 5.67, 46.07], [-8.48, 0.96, 43.04], [-8.48, 4.81, 41.48], [-8.48, 0.96, 39.93], [-8.48, 4.79, 36.81], [-10.0, 0.02, 35.25], [-8.48, 4.79, 33.7], [-10.0, 0.1, 30.6], [-10.0, 3.96, 29.05], [-10.01, 0.1, 27.5], [-14.58, 2.8, 49.18], [-14.58, 0.9, 47.63], [-14.58, 2.79, 46.07], [-13.05, 3.84, 43.04], [-13.05, 1.94, 41.48], [-13.05, 3.83, 39.93], [-13.05, 1.92, 36.81], [-14.58, 2.9, 35.25], [-13.05, 1.92, 33.7], [-14.58, 2.99, 30.63], [-14.58, 1.1, 29.08], [-14.58, 2.99, 27.52], [-13.06, 5.67, 49.18], [-13.06, 3.77, 47.63], [-13.06, 5.67, 46.07], [-11.53, 0.96, 43.04], [-11.53, 4.81, 41.48], [-11.53, 0.96, 39.93], [-11.53, 4.79, 36.81], [-13.05, 0.02, 35.25], [-11.53, 4.79, 33.7], [-13.05, 0.12, 30.62], [-13.06, 3.97, 29.07], [-13.07, 0.11, 27.52], [-2.38, 2.8, 49.18], [-2.38, 0.9, 47.63], [-2.38, 2.79, 46.07], [-0.85, 3.84, 43.04], [-0.86, 1.94, 41.48], [-0.86, 3.83, 39.93], [-0.85, 1.92, 36.81], [-2.38, 2.9, 35.25], [-0.86, 1.92, 33.7], [-2.38, 2.99, 30.62], [-2.38, 1.09, 29.07], [-2.38, 2.98, 27.53], [-0.86, 5.67, 49.18], [-0.86, 3.77, 47.63], [-0.86, 5.67, 46.07], [-14.58, 0.96, 43.04], [-14.58, 4.81, 41.48], [-14.58, 0.96, 39.93], [-14.58, 4.79, 36.81], [-0.86, 0.02, 35.25], [-14.58, 4.79, 33.7], [-0.86, 0.12, 30.62], [-0.86, 3.97, 29.07], [-0.85, 0.13, 27.53], [-3.91, 5.67, 49.18], [-3.91, 3.77, 47.63], [-3.91, 5.67, 46.07], [-2.38, 0.96, 43.04], [-2.38, 4.81, 41.48], [-2.38, 0.96, 39.93], [-2.38, 4.79, 36.81], [-3.91, 0.02, 35.25], [-2.38, 4.79, 33.7], [-3.91, 0.12, 30.62], [-3.91, 3.97, 29.08], [-3.91, 0.11, 27.52]], "largest_force_eV_per_A": 0.071}, "notes_on_the_results": {"warnings": ["InF₃'s bare levels, and so the dipole, are those of its partly filled plane, and may be far from a real surface's. So may the line-up, where the crystals hardly bond.", "The joined cell has rearranged, moving an atom of F in InF₃ by 1.9 Å, and another search could end elsewhere.", "Alone, the slab of InF₃ has rearranged, moving an atom of F by 2.0 Å, much as in the joined cell. Its bare levels are that slab's, and the work is measured against it.", "The calculated cell of InF₃ differs in shape from its measured one by over 5%, so the fit and the strains may not be the real crystal's."]}, "run_times": ["structure search with the learned potential PET-MAD and D3 (240 atoms): 980 s on 16 vCPUs (Intel Xeon).", "r²SCAN+rVV10 potentials and edges of a bulk crystal in our DFT code, 2 runs (3 to 8 atoms): 9 to 10 s each on 16 vCPUs (AMD EPYC).", "HSE06 band edges of a bulk crystal in our DFT code, 2 runs (3 to 8 atoms): 8 to 17 s each on 16 vCPUs (AMD EPYC, Intel Xeon).", "r²SCAN+rVV10 relaxation of a slab in our DFT code, 3 runs (120 to 240 atoms): 107 to 1,700 s each on 16 vCPUs (AMD EPYC, Intel Xeon).", "r²SCAN+rVV10 single point of a slab in our DFT code, 3 runs (120 to 240 atoms): 54 to 319 s each on 16 vCPUs (AMD EPYC)."]}